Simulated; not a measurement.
{"formula": "RbAmS2", "space_group": "P6_3/mmc", "property": "magnetic ground state among collinear orders", "method": {"name": "r²SCAN+rVV10", "program": "dft", "known_error": "On compounds of Ce, Yb and the actinides in our tests, it told rightly whether a magnet has a net moment or is an antiferromagnet in 29 of 41, and gave moments to 30 of 43 that have no magnetic order."}, "notes": ["The moments are spins alone, and a site's is that within a sphere whose radius is about 0.4 of its atom's shortest bond.", "The values with spin–orbit coupling rest on a further run, with no atom moved and the spins started along c. All the others leave it out.", "The polarisation is averaged over about 0.1 eV.", "Nearly all the compounds of Am from which the hull is built are copies of like elements' compounds, so a missing competing phase is likelier than usual.", "A partly filled 5f shell has several states in r²SCAN, and a calculation can end in one that is up to 0.1 eV per atom above the lowest, with another gap and another ranking of the magnetic orders. In our tests against measurement, r²SCAN bound trivalent americium too weakly, by about 0.8 eV for each Am atom, and tetravalent by 0.4. So it can make americium divalent where it really isn't.", "The moments on americium are the spins alone, without the orbital moment. In trivalent americium, the usual kind, the orbital moment cancels the spin, so americium may really have no moment.", "r²SCAN+rVV10 can give a metal moments that are too large, or that the real one lacks, and can choose the wrong order."], "caution": "Some of these results are doubtful; see the notes after them.", "values": {"magnetic_order": "ferromagnetic", "kind_of_order_is_decided_in_this_method": false, "net_moment_μB_per_formula_unit": 6.0, "magnetisation_T": 0.62, "site_moments_μB": {"Am": 5.88, "S": -0.12}, "spin_polarisation_at_fermi_level_percent": 100, "whole_band_gap_of_the_insulating_spin_eV": 3.62, "with_spin_orbit": {"sizes_of_spin_moments_μB": {"Am": 5.67}, "net_spin_moment_μB_per_formula_unit": 5.84}, "without_it_on_the_same_k_points": {"sizes_of_spin_moments_μB": {"Am": 5.88}, "net_spin_moment_μB_per_formula_unit": 6.0}, "list_of_orders": [{"order": "spins opposed in none of the Am–Am pairs at 4.16 Å and all at 7.52 Å", "energy_meV_per_magnetic_atom": -0.2}, {"order": "spins opposed in none of the Am–Am pairs at 4.16 Å and half at 7.52 Å", "energy_meV_per_magnetic_atom": -0.1}, {"order": "parallel spins", "energy_meV_per_magnetic_atom": 0}, {"order": "spins opposed in 1/3 of the Am–Am pairs at 4.16 Å and half at 7.52 Å", "energy_meV_per_magnetic_atom": 35}]}, "structure": {"cell": {"a": 4.164, "c": 15.044}, "sites": [["Rb", "2c", "1/3", "2/3", 0.25], ["Am", "2a", 0, 0, 0], ["S", "4f", "1/3", "2/3", 0.5965]], "relaxed_in": "r²SCAN+rVV10", "starting_structure": "a guess, made by putting other elements into another crystal's structure, with its cell estimated from like compounds, by learned potentials and a fit to DFT's volumes"}, "ground_state": {"method": "r²SCAN+rVV10", "program": "dft", "energy_above_hull_meV_per_atom": 0}, "notes_on_the_results": {"notes": ["By their coarse meshes of k-points, the list's energies can be several meV off.", "The magnetic order is undecided, since the lowest states are too close to rank with confidence. One of them has opposed spins and no net moment, and the values are for another.", "This is the lowest state found from 13 collinear starts. The list's distances and energies, per Am, are from rougher runs with fewer k-points, on the structure relaxed from parallel spins. With the full k-points, and relaxed only where that promised a gain, the best other state lies 0.2 meV per Am higher. The list leaves out further states, from +47 up.", "It is a half-metal, with its gap in the minority spin. r²SCAN puts the filled 5f levels of americium too high and the empty ones too low, which can close a gap, and then makes its magnetic order and spin polarisation unreliable."]}}